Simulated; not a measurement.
{"formula": "CaPd2In", "space_group": "Fm-3m", "property": "relaxed structure and formation energy", "method": {"name": "r²SCAN", "program": "dft", "known_error": "On alloys and other crystals with few anions or none in our tests, it missed measured formation enthalpies by 0.05 eV per atom and volumes by 1.5% on average. Its competing phases and elements may have used any of our builds. Put on one zero, their energies agreed within 0.13 meV per atom in nine of ten, but about one magnetic run in fifty ended in another state."}, "notes": ["A learned potential took the relaxation's first steps, and DFT finished it. No distortion of lower symmetry was looked for, except any that an order of spins or orbitals brings, so the crystal may be unstable against one.", "The hull is built from a list of measured and predicted phases of these elements, in the same method. Most of those were relaxed by a learned potential and then loosely by DFT, which in a few left the potential's cell as it was.", "In our tests the cohesive energies of 22 transition metals missed by 0.4 eV per atom on average, and a compound carries its elements' errors in proportion.", "The states at the Fermi level are averaged over about 0.1 eV.", "The formation energy is relative to fcc Ca, fcc Pd (ferromagnetic in r²SCAN, unlike the real metal; the moments lower that metal by about 10 meV per Pd atom) and tetragonal In.", "The relaxed crystal is itself among the listed phases, one from the Materials Project."], "values": {"formation_energy_eV_per_atom": -0.687, "energy_above_hull_meV_per_atom": 46, "cohesive_energy_eV_per_atom": 3.86, "band_gap_eV": 0.0, "states_at_fermi_level_per_eV_per_atom": 0.46, "unenhanced_sommerfeld_coefficient_mJ_per_K2_per_mol_of_atoms": 1.08, "density_g_per_cm3": 8.03, "volume_Å3_per_atom": 19.02, "magnetic_order": "none", "dimensions_of_bonding": 3, "is_polar": false, "nearest_neighbours_Å": {"Ca–Pd": 2.91, "Pd–In": 2.91}, "neighbours": {"Ca": "8 Pd at 2.91 Å and 6 In at 3.36 Å", "Pd": "4 In at 2.91 Å, 4 Ca at 2.91 Å and 6 Pd at 3.36 Å", "In": "8 Pd at 2.91 Å and 6 Ca at 3.36 Å"}, "lowest_mixture_of_other_formulas": [{"formula": "Ca2Pd3In", "space_group": "R-3m", "share_of_atoms": 0.5, "formation_energy_eV_per_atom": -0.752, "structure_is_from": "Alexandria"}, {"formula": "CaPd3In2", "space_group": "P6mm", "share_of_atoms": 0.5, "formation_energy_eV_per_atom": -0.715, "structure_is_from": "our own calculations"}], "energy_above_that_mixture_meV_per_atom": 46}, "structure": {"cell": {"a": 6.726}, "sites": [["Ca", "4a", 0, 0, 0], ["Pd", "8c", 0.25, 0.25, 0.25], ["In", "4b", 0.5, 0.5, 0.5]], "relaxed_in": "r²SCAN", "before_relaxation": {"source": "a calculated one from the Alexandria database", "space_group": "Fm-3m", "cell": {"a": 6.783}, "sites": [["Ca", "4a", 0, 0, 0], ["Pd", "8c", 0.25, 0.25, 0.25], ["In", "4b", 0.5, 0.5, 0.5]]}}, "notes_on_the_results": {"notes": ["Another structure of this formula, one from OQMD in space group P6_3/mmc, lies 36 meV per atom below the crystal. That structure has a formation energy of −0.724 eV per atom and 20.6 Å³ per atom, and is listed with 8 atoms in its primitive cell. On its own mesh of k-points, that structure's gap is zero in r²SCAN.", "No lower state came from starting with parallel spins."]}, "run_times": {"relaxation_and_ground_state": ["The learned potential PET-MAD, first guess at the structure, which DFT may not use (4 atoms): 11 s on 4 vCPUs (Intel Xeon).", "r²SCAN single point, 4 runs (4 atoms): from 4 s (5×5×5 k-mesh, spin-polarised) to 7 s (432 k-points, spin-polarised, light settings) on 4 vCPUs (Intel Xeon), summing to 22 s.", "r²SCAN relaxation, 2 runs (4 atoms): 11 s (8×8×8 k-mesh, 5 steps) and 17 s (14×14×14 k-mesh, 4 steps) on 4 vCPUs (Intel Xeon).", "r²SCAN single point with band energies (4 atoms, 8×8×8 k-mesh, bands at 108 k-points): 8 s on 4 vCPUs (Intel Xeon).", "Together these used 4.6 vCPU-minutes."]}}